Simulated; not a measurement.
{"formula": "Y7CoI12", "space_group": "R-3", "property": "dielectric response", "method": {"name": "r²SCAN perturbation theory for the field, and r²SCAN+rVV10 finite displacements for the vibrations, at 0 K", "program": "dft", "known_error": "In our tests against measurements, in r²SCAN, electronic permittivities over 5, in transition metals' compounds, were typically 16% too high (12 crystals), and static ones under 20 in those compounds were 13% off (10, mostly measured at room temperature)."}, "notes": ["In our tests on crystals that have gaps under 1.5 eV and no Pb or Bi, the electronic permittivity was up to 40% off.", "The indices and the reflectance, at normal incidence, hold well below the gap and above the vibrations, and the polarisability is by Clausius and Mossotti's relation. A single permittivity is a mean over directions, and the single index and the reflectance follow from the mean electronic permittivity. The principal indices are listed lowest first, and the birefringence is their spread.", "Tensors have x along a and y in the plane of a and b, and a Born tensor is that of the atom at its site's listed position, with a row for each direction of the field. An element's sites are numbered in the structure's order.", "The listed frequencies are harmonic, at Γ and transverse, with each degenerate set given once. Stability away from Γ wasn't calculated.", "The values leave out spin–orbit coupling."], "caution": "Some of these results are doubtful; see the notes after them.", "structure": {"cell": {"a": 15.338, "c": 10.704}, "sites": [["Y", "3a", 0, 0, 0], ["Y", "18f", 0.043, 0.1562, 0.3629], ["Co", "3b", 0, 0, 0.5], ["I", "18f", 0.0159, 0.5872, 0.1594], ["I", "18f", 0.0509, 0.1818, 0.8392]], "relaxed_in": "r²SCAN+rVV10", "starting_structure": "a calculated one from the Materials Cloud three-dimensional crystals database, as copied in the data set Massive Atomic Diversity"}, "values": {"static_permittivity": 10.5, "electronic_permittivity": 7.04, "ionic_permittivity": 3.47, "refractive_index": 2.65, "principal_refractive_indices": [2.54, 2.54, 2.866], "birefringence": 0.326, "reflectance_below_the_gap": 0.205, "electronic_polarisability_Å3_per_formula_unit": 116, "static_permittivity_tensor": [[9.24, 0, 0], [0, 9.24, 0], [0, 0, 13.0]], "electronic_permittivity_tensor": [[6.45, 0, 0], [0, 6.45, 0], [0, 0, 8.22]], "born_charges_e": [{"site": "Y1", "mean": 3.87, "tensor": [[2.54, 0.1, 0], [-0.1, 2.54, 0], [0, 0, 6.52]]}, {"site": "Y2", "mean": 2.47, "tensor": [[2.11, -0.13, -0.29], [-0.19, 2.95, -0.16], [-0.25, -0.16, 2.34]]}, {"site": "Co", "mean": -3.8, "tensor": [[-3.84, -0.08, 0], [0.08, -3.84, 0], [0, 0, -3.71]]}, {"site": "I1", "mean": -1.34, "tensor": [[-2.13, -0.66, -0.4], [-0.63, -0.96, -0.47], [-0.39, -0.42, -0.94]]}, {"site": "I2", "mean": -1.14, "tensor": [[-0.69, -0.01, -0.02], [0.03, -0.86, 0.1], [-0.14, 0.48, -1.87]]}], "infrared_active_frequencies_cm-1": [43, 48, 48, 50, 61, 65, 80, 82, 88, 88, 113, 121, 141, 150, 156, 169, 171, 174, 257, 262], "permittivity_that_each_adds": [0.12, 0.03, 0.13, 0.08, 0.03, 0.01, 0.21, 0.0, 0.0, 0.0, 0.74, 0.87, 0.14, 0.46, 0.0, 0.09, 0.05, 0.06, 0.33, 0.12], "other_optical_frequencies_cm-1": [37, 45, 52, 57, 69, 73, 77, 85, 94, 101, 104, 112, 123, 125, 137, 168, 170, 195], "highest_polar_longitudinal_frequency_cm-1": 269}, "ground_state": {"method": "r²SCAN+rVV10", "program": "dft", "energy_above_hull_meV_per_atom": 0, "magnetic_order": "none"}, "notes_on_the_results": {"notes": ["The least direct gap is only 0.35 eV in r²SCAN+rVV10, whose gaps are usually too narrow, so the electronic permittivity and the figures that grow with it may be too large. In our tests r²SCAN's ε∞ was 7% above measurement in GaAs, but 29% in Cu₂O, whose band edge has d states.", "Of the 3.47 that the ions add to the mean permittivity, 0.87 comes from the vibration at 121 cm⁻¹ (kinetic energy 53% I and 42% Y), 0.74 from that at 113 cm⁻¹ (51% Y and 42% I) and 0.46 from that at 150 cm⁻¹ (77% Y and 21% I). The lowest vibration that adds 0.1 or more is at 43 cm⁻¹ (91% I), and adds 0.12. The polar vibrations' mean frequency, weighted by what each adds and taken over inverse squares, is 97 cm⁻¹.", "The lowest optical vibration's kinetic energy is 100% I, and the highest one's 83% Co and 16% Y.", "The structure's symmetry forbids piezoelectricity.", "The remaining notes are on the crystal's structure and ground state.", "The ground state's band edges weren't searched for again with spin–orbit coupling, so its gap with that may be too wide.", "In r²SCAN+rVV10, a gap as narrow as this crystal's is often half the real one, or less."]}, "run_times": {"this_property": ["r²SCAN+rVV10 finite-difference Γ-point phonons with their ground state (20 atoms, 4×4×4 k-mesh): 10 min on 16 vCPUs (AMD EPYC).", "r²SCAN DFPT permittivity and Born charges with their ground state (20 atoms, 4×4×4 k-mesh, further k-points of its own for the field's response): 2.5 min on 16 vCPUs (AMD EPYC).", "Together these used 3.4 vCPU-hours."]}}